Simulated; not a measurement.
{"formula": "LiHSeO3", "space_group": "P2_12_12_1", "property": "lattice thermal conductivity", "of": {"temperature_K": 300}, "method": {"name": "the phonons' Boltzmann equation with three-phonon, four-phonon and isotope scattering, and wave-like tunnelling between branches, on forces from r²SCAN", "program": "The DFT code, and phono3py 4.13, with our own scripts for the force constants, the four-phonon rates and the isotopes' scattering", "known_error": "In our test of r²SCAN near 300 K on 44 crystals that are bonded in three dimensions, it lay typically 13% above single crystals' measured values and 50% above polycrystals', and one in ten was off by a factor of 2. None of those was a metal or a magnet, or held hydrogen. Our first tests had four-phonon rates from the quartic constants alone. With this record's method, on r²SCAN's or r²SCAN+rVV10's forces from the DFT code, 68 crystals' conductivities near 300 K lay a median of 12% above their measured values, and missed them by a factor of 1.3 on average. Most of those have no molecular ion."}, "notes": ["The crystal is taken as perfectly ordered, and any mixing of its elements on one kind of site, as in a solid solution, would usually lower the conductivity, and greatly if their masses differ widely.", "The conductivity is a mean over directions, for the perfect lattice as it is at 0 K, whether or not that survives to this temperature.", "The force constants were fitted to the forces in 70 randomly displaced supercells, with Born charges found by perturbation theory with r²SCAN.", "The strongest bonds set the cubic forces' share, which says little of a loosely held atom.", "The carriers' medians are weighted by the heat that each mode carries, and that of the free path needn't be the product of the other two. These medians follow whichever modes still carry the heat, so more scattering can raise them.", "Branches are counted from the lowest at each wavevector.", "The phonons' mesh has 243 wavevectors, and a listed mode's share of the heat is that of all its equivalent wavevectors together. The modes nearest Γ also stand for the longer waves that the mesh misses, so their shares, and those of the lowest frequencies, depend on the mesh.", "Tunnelling between branches is in the conductivity, and is left out of the shares of the heat and of the medians.", "Hydrogen's zero-point motion is large, and its effect on the force constants is left out. In our test, r²SCAN gave LiH 1.5 times its measured conductivity, and NaH 3 times a pressed pellet's.", "An element's sites are numbered in the order in which the structure lists them.", "Wavevectors q are in the reciprocal axes of the conventional cell.", "The remaining notes are on the crystal's structure and ground state.", "The gap in r²SCAN is typically 20 to 30% too narrow, by our tests."], "structure": {"cell": {"a": 5.058, "b": 5.223, "c": 11.191}, "sites": [["Li", "4a", 0.0067, 0.0666, 0.1671], ["H", "4a", 0.0174, 0.0626, 0.5803], ["Se", "4a", 0.1182, 0.4845, 0.6027], ["O", "4a", 0.1424, 0.4135, 0.1929], ["O", "4a", 0.1808, 0.1437, 0.6155], ["O", "4a", 0.2366, 0.5422, 0.4658]], "relaxed_in": "r²SCAN", "starting_structure": "a calculated one from the Materials Project"}, "values": {"conductivity_W_per_m_K": 1.8, "conductivity_by_axis_W_per_m_K": {"a": 1.6, "b": 2.2, "c": 1.5}, "isotopically_pure_conductivity_W_per_m_K": 1.8, "conductivity_in_100_nm_grains_W_per_m_K": 1.5, "conductivity_by_axis_within_one_100_nm_grain_W_per_m_K": {"a": 1.4, "b": 1.9, "c": 1.3}, "frequency_below_which_heat_is_carried_in_100_nm_grains_cm-1": {"50%": 54, "90%": 257}, "percent_of_heat_by_the_lowest_three_branches_in_100_nm_grains": 51, "lattice_thermal_diffusivity_mm2_per_s": 0.81, "isochoric_heat_capacity_MJ_per_m3_K": 2.18, "heat_carriers": {"median_free_path_nm": null, "median_speed_km_per_s": 1.7, "median_lifetime_ps": null, "percent_of_heat_capacity_that_carries_half_the_heat": null}, "frequency_below_which_heat_is_carried_cm-1": {"50%": 45, "90%": 234}, "percent_of_heat_by_frequency_cm-1": {"0 to 50": 55, "50 to 100": 21, "100 to 150": 6, "150 to 200": 6, "200 to 250": 3, "250 to 300": 2, "300 to 350": 2, "over 350": 5}, "percent_of_heat_by_branch": {"1": 24, "2": 22, "3": 12, "4": 5, "5": 4, "6": 2, "7 to 72": 31}, "modes_that_carry_the_most_heat": [{"branch": 2, "at": "q = (0, 1/9, 0)", "equivalent_wavevectors": 2, "frequency_cm-1": 15, "speed_km_per_s": 2.3, "lifetime_ps": null, "percent_of_heat": null}, {"branch": 2, "at": "q = (0, 1/9, 1/3)", "equivalent_wavevectors": 4, "frequency_cm-1": 29, "speed_km_per_s": 2.6, "lifetime_ps": null, "percent_of_heat": null}, {"branch": 3, "at": "q = (1/9, 1/9, 0)", "equivalent_wavevectors": 4, "frequency_cm-1": 35, "speed_km_per_s": 3.2, "lifetime_ps": null, "percent_of_heat": null}, {"branch": 1, "at": "q = (0, 0, 1/3)", "equivalent_wavevectors": 2, "frequency_cm-1": 17, "speed_km_per_s": 1.9, "lifetime_ps": null, "percent_of_heat": null}, {"branch": 1, "at": "q = (1/9, 0, 1/3)", "equivalent_wavevectors": 4, "frequency_cm-1": 22, "speed_km_per_s": 1.9, "lifetime_ps": null, "percent_of_heat": null}, {"branch": 3, "at": "q = (0, 1/9, 0)", "equivalent_wavevectors": 2, "frequency_cm-1": 26, "speed_km_per_s": 3.6, "lifetime_ps": null, "percent_of_heat": null}, {"branch": 1, "at": "q = (1/9, 0, 0)", "equivalent_wavevectors": 2, "frequency_cm-1": 14, "speed_km_per_s": 1.8, "lifetime_ps": null, "percent_of_heat": null}, {"branch": 2, "at": "q = (1/9, 1/9, 1/3)", "equivalent_wavevectors": 8, "frequency_cm-1": 34, "speed_km_per_s": 1.9, "lifetime_ps": null, "percent_of_heat": null}], "heat_capacity_weighted_anharmonic_linewidth_percent_of_frequency": 2.9, "cubic_forces_at_classical_thermal_displacements_percent_of_harmonic": 19, "four_phonon_percent_of_heat_carrying_phonons_scattering": 14, "tunnelling_percent_of_conductivity": 19}, "ground_state": {"method": "r²SCAN", "program": "dft", "energy_above_hull_meV_per_atom": 0, "magnetic_order": "none"}, "notes_on_the_results": {"notes": ["The isotopes' scattering is by Tamura's formula, with each atom's density of modes from our own sum over 13,888 wavevectors, in place of phono3py's widths.", "The four-phonon rates are our own sum of the golden rule. Beside the quartic constants, their amplitude has the cubic ones in second order, which cancel much of the quartic term where stiff bonds swing.", "Resonances, which the three-phonon rates already count, are subtracted from the four-phonon ones, and a rate that then falls below zero is set to zero.", "The conductivity along c may not be converged, since the mesh of phonons has no more wavevectors along c than the coarser one that checks it.", "In a piezoelectric crystal single modes' lifetimes are sensitive to the dynamical quadrupoles, which are left out. So the listed modes have no lifetimes or shares of the heat, and only the speed is given for the carriers.", "The conductivity would be 14% higher without four-phonon scattering, and 1% lower in the relaxation-time approximation.", "Our own correction for the longest sound waves, which phono3py's mesh samples poorly, gives 10% of the conductivity.", "The grains' walls are taken to scatter every phonon. The conductivity in grains includes 0.34 W/(m K) of tunnelling, which was calculated again with the walls' scattering added to the modes' widths. The values by axis within one grain include tunnelling.", "Tunnelling isn't calculated again for the mean values without four-phonon scattering and with one isotope of each element, but is held at 0.34 W/(m K).", "By the fitted force constants, the lowest optical mode at Γ is 53 cm⁻¹, with 55% of its kinetic energy on Se and 41% on O (18% on O3 and 17% on O2); and the lowest mode of the waves that double the cell, at q = (0, 0, 1/2), is 27 cm⁻¹, moving the atoms mostly along b, with 59% of its kinetic energy on Se and 36% on O (12% on O2 and 12% on O3). Under 40 cm⁻¹ the fit can be off by tens of cm⁻¹, and can hide a weak instability. A mode can be low because its atoms are heavy, so these shares needn't show which atom is held most loosely.", "A separate calculation of its harmonic spectrum, by frozen waves, found no imaginary mode at its own wavevectors."]}, "run_times": {"this_property": ["Drawing of randomly displaced supercells: 3 s on 4 vCPUs (AMD EPYC).", "r²SCAN single point, 64 runs: from 8 s (96 atoms, 4 k-points) to 24 s (120 atoms, 2×2×2 k-mesh) on 16 vCPUs, summing to 13 min.", "r²SCAN single point, 10 runs: from 16 s (72 atoms, 4 k-points) to 20 s (96 atoms, 2 k-points) on 4 vCPUs (AMD EPYC), summing to 2.9 min.", "r²SCAN DFPT permittivity and Born charges with their ground state (24 atoms, 32 k-points, further k-points of its own for the field's response): 15 s on 16 vCPUs (AMD EPYC).", "phono3py and our own script, phonon Boltzmann transport with three-phonon scattering and randomly sampled four-phonon processes, after a fit of force constants to given forces (24 atoms, 243 three-phonon q-points): 37 min on 16 vCPUs (AMD EPYC).", "Together these used 14 vCPU-hours."]}}